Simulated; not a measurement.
{"formula": "YFe3", "space_group": "R-3m", "property": "relaxed structure and ground state", "method": {"name": "LAK", "program": "VASP 6.6.1", "in_general": "The crystal is relaxed with density functional theory in VASP, a plane-wave PAW code, using LAK, a meta-GGA functional, with spin. DFT starts from a learned potential's guess (PET-MAD or PET-OMat) where that lies near the starting structure, and from the starting structure too where the guess goes far. A few collinear magnetic orders are tried wherever a moment survives, and the relaxation keeps the starting symmetry unless such an order lowers it. All this is at 0 K, for perfectly ordered crystals, without zero-point energy, spin–orbit coupling, a Hubbard U or long-range dispersion forces. VASP gives the energies, forces and stresses, and our own optimiser moves the atoms and the cell, with the stress corrected for the finite cutoff."}, "values": {"volume_Å3_per_atom": 17.14, "density_g_per_cm3": 6.21, "formation_energy_eV_per_atom": 0.056, "band_gap_eV": 0.0, "magnetic_order": "ferrimagnetic", "net_spin_moment_μB_per_formula_unit": 6.67, "largest_atomic_spin_moment_μB": 2.99}, "structure": {"cell": {"a": 5.33, "c": 25.078}, "sites": [["Y", "3a", 0, 0, 0], ["Y", "6c", 0, 0, 0.1423], ["Fe", "3b", 0, 0, 0.5], ["Fe", "6c", 0, 0, 0.3326], ["Fe", "18h", 0.1652, 0.8348, 0.4134]], "relaxed_in": "LAK", "starting_structure": "a calculated one from the Materials Project", "before_relaxation": {"space_group": "R-3m", "cell": {"a": 5.147, "c": 24.315}, "sites": [["Y", "3a", 0, 0, 0], ["Y", "6c", 0, 0, 0.142], ["Fe", "3b", 0, 0, 0.5], ["Fe", "6c", 0, 0, 0.3326], ["Fe", "18h", 0.166, 0.834, 0.4143]]}}, "notes_on_the_results": {"notes": ["Relaxed YFe₃: space group R-3m, 12 atoms in the primitive cell, 17.14 Å³ per atom, 6.21 g/cm³", "Neighbours: Y1 has 18 Fe (6 at 3.08 and 12 at 3.34 Å) and 2 Y at 3.57 Å. Y2 has 12 Fe (6 at 3.09, 3 at 3.14 and 3 at 3.19 Å) and 4 Y (3 at 3.31 and 1 at 3.57 Å). Fe1 has 6 Fe at 2.65 Å and 6 Y at 3.14 Å [icosahedron]. Fe2 has 9 Fe (3 at 2.52, 3 at 2.54 and 3 at 3.08 Å) and 3 Y at 3.08 Å. Fe3 has 7 Fe at 2.52 to 2.69 Å and 5 Y (2 at 3.09, 1 at 3.19 and 2 at 3.34 Å) [icosahedron].", "Formation energy: 0.056 eV per atom, from hcp Y (space group P6_3/mmc, ferromagnetic in LAK, unlike the real metal) and ferromagnetic bcc Fe (space group Im-3m).", "Magnetism: ferrimagnetic, with a net moment of 6.67 μB per formula unit (μ₀M = 1.134 T). The moments within atomic spheres, whose radii are about 0.4 of each atom's shortest bond and so grow with it, are Y1 −0.49, Y2 −0.65, Fe1 2.89, Fe2 2.96, Fe3 2.99 μB.", "This is the lowest state found from 14 collinear starts. On the structure relaxed from parallel spins, rougher runs with fewer k-points give the states these energies in meV per Fe, by the share of pairs that are opposed: parallel on Fe1, Fe2 and Fe3 with Y2 opposed, 0; none of Fe2–Fe3 at 2.53 Å, all of Fe1–Fe3 at 2.66 Å and all of Fe1–Fe2 at 4.21 Å, +145; half of Fe2–Fe3 at 2.53 Å, none of Fe1–Fe3 at 2.66 Å and none of Fe1–Fe2 at 4.21 Å, +160; all of Fe2–Fe3 at 2.53 Å, none of Fe1–Fe3 at 2.66 Å and all of Fe1–Fe2 at 4.21 Å, +306. With each relaxed and with the full k-points, the best other state whose large spins aren't parallel lies 137 meV per Fe higher. The list leaves out further states, from +161 up.", "Band gap (LAK): none, so it is a metal. The density of states at the Fermi level, averaged over about 0.1 eV, is 0.70 per eV per atom. Its spin polarisation is 62%, in favour of the minority spin."]}, "run_times": {"this_calculation": ["VASP, LAK single point, 9 runs (12 atoms, light settings): from 6.1 min (32 k-points, spin-polarised) to 16 min (108 k-points, spin-polarised) on 4 vCPUs (Intel Xeon), summing to 1.8 h.", "VASP, LAK single point, 10 runs (spin-polarised): from 5.9 min (12 atoms, 196 k-points, light settings) to 97 min (24 atoms, 98 k-points, light settings) on 16 vCPUs, summing to 5.2 h.", "The learned potential PET-OMat, finite-difference Hessian to precondition DFT's relaxation, 6 runs: from 9 s to 13 s (both of those: 24 atoms) on 4 vCPUs, summing to 67 s.", "VASP, LAK relaxation, 4 runs (12 atoms, spin-polarised): from 24 min (108 k-points, 6 steps) to 53 min (108 k-points, 8 steps) on 16 vCPUs, summing to 2.3 h.", "VASP, LAK relaxation, 2 runs (24 atoms, spin-polarised): 50 min (64 k-points, 6 steps) and 1.9 h (128 k-points, 4 steps) on 32 vCPUs (AMD EPYC).", "VASP, LAK single point with band energies (12 atoms, 256 k-points, bands at 68 k-points, spin-polarised): 19 min on 16 vCPUs (AMD EPYC).", "Together these used 220 vCPU-hours."]}}